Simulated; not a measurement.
{"formula": "HgBe2In2Cl6", "space_group": "P-1", "property": "relaxed structure and formation energy", "method": {"name": "r²SCAN+rVV10", "program": "dft", "known_error": "On layered crystals in our tests, it missed measured formation enthalpies by 0.08 eV per atom and volumes by 1.9% on average. Its competing phases and elements may have used any of our builds. Put on one zero, their energies agreed within 0.13 meV per atom in nine of ten, but about one magnetic run in fifty ended in another state."}, "notes": ["DFT took every step of the relaxation. No distortion of lower symmetry was looked for, except any that an order of spins or orbitals brings, so the crystal may be unstable against one.", "The values with spin–orbit coupling rest on a further run, with no atom moved. All the others leave it out.", "The hull is built from a list of measured and predicted phases of these elements, in the same method. Most of those were relaxed by a learned potential and then loosely by DFT, which in a few left the potential's cell as it was.", "A label such as Cl1 counts that element's sites, in the structure's order.", "Our list of phases has no other structure of this formula, so none was compared.", "The gap of a halide in r²SCAN+rVV10 is typically 25 to 35% too narrow, by our tests."], "caution": "Some of these results are doubtful; see the notes after them.", "values": {"formation_energy_eV_per_atom": -1.265, "energy_above_hull_meV_per_atom": 42, "cohesive_energy_eV_per_atom": 3.24, "band_gap_eV": 1.95, "gap_is_direct": false, "least_direct_gap_eV": 2.36, "density_g_per_cm3": 4.02, "volume_Å3_per_atom": 24.85, "magnetic_order": "none", "formation_energy_with_spin_orbit_eV_per_atom": -1.256, "band_gap_with_spin_orbit_eV": 1.89, "least_direct_gap_with_spin_orbit_eV": 2.29, "dimensions_of_bonding": 2, "is_polar": false, "nearest_neighbours_Å": {"Be–Cl": 1.98, "In–Cl": 2.85, "Hg–In": 3.05}, "neighbours": {"Hg": "2 In at 3.05 Å (180° apart)", "Be": "4 Cl at 1.98 to 2.10 Å [BeCl₄ tetrahedron, angles 98 to 115°]", "In": "3 Cl (1 at 2.85, 1 at 2.96 and 1 at 3.19 Å), 1 Hg at 3.05 Å and 1 In at 3.41 Å [InCl₃, with angles of 69, 79 and 112°; 3 more Cl at 3.56 to 3.66 Å]", "Cl1": "1 Be at 1.98 Å and 1 In at 2.96 Å", "Cl2": "1 Be at 2.00 Å and 2 In at 2.85 and 3.19 Å", "Cl3": "2 Be at 2.05 and 2.10 Å (82° apart)"}, "shortest_distances_of_other_pairs_Å": {"Be–Be": 2.73, "Be–In": 3.44}, "lowest_mixture_of_other_formulas": [{"formula": "BeInCl3", "space_group": "C2/m", "share_of_atoms": 0.909, "formation_energy_eV_per_atom": -1.438, "structure_is_by_analogy": true}, {"formula": "Hg", "share_of_atoms": 0.091}], "energy_above_that_mixture_meV_per_atom": 42}, "structure": {"cell": {"a": 6.574, "b": 8.643, "c": 6.2, "alpha": 82.99, "beta": 79.62, "gamma": 52.08}, "sites": [["Hg", "1a", 0, 0, 0], ["Be", "2i", 0.2827, 0.1607, 0.4198], ["In", "2i", 0.2638, 0.5885, 0.839], ["Cl", "2i", -0.0707, 0.3272, 0.5878], ["Cl", "2i", 0.2752, 0.244, 0.104], ["Cl", "2i", 0.5677, 0.1356, 0.5484]], "relaxed_in": "r²SCAN+rVV10", "before_relaxation": {"source": "a calculated one from the Alexandria database", "space_group": "P-1", "cell": {"a": 7.023, "b": 7.652, "c": 7.958, "alpha": 77.32, "beta": 78.76, "gamma": 63.78}, "sites": [["Hg", "1a", 0, 0, 0], ["Be", "2i", 0.257, 0.2779, 0.4225], ["In", "2i", 0.2466, 0.6429, 0.7548], ["Cl", "2i", 0.0072, 0.2424, 0.5438], ["Cl", "2i", 0.3004, 0.3259, 0.1742], ["Cl", "2i", 0.4724, 0.2516, 0.5587]]}}, "notes_on_the_results": {"notes": ["The crystal's relaxation moved far from the starting structure.", "Through its 4 Cl, Be shares edges with 1 Be and 1 In, and a corner with 1 In. Through its 3 Cl, In shares edges with 1 Be and 1 In, and a corner with 1 Be. That count leaves out Hg.", "The strongest bonds, judged by their lengths, form layers, and the shortest contact between those is In–In at 3.41 Å.", "Started from a learned potential's guess instead, DFT relaxes the crystal into another form, which isn't clearly lower.", "The formation energy is relative to solid Hg, hcp Be, fcc In and Cl₂ molecules.", "No moments survive from a start with parallel spins.", "The band gap is indirect, from the zone-boundary point k = (0, 0.5, 0) to the zone-boundary point k = (0, 0, 0.5). The least direct gap lies at a point near k = (0.19, −0.06, 0.26). Here k is in the reciprocal axes of the conventional cell."]}, "run_times": {"relaxation_and_ground_state": ["The learned potential PET-MAD, first guess at the structure, which DFT may not use (11 atoms): 22 s on 4 vCPUs (AMD EPYC).", "r²SCAN+rVV10 single point, 2 runs (11 atoms, spin-polarised): 7 s (36 k-points) and 26 s (32 k-points) on 16 vCPUs (Intel Xeon).", "r²SCAN+rVV10 single point (11 atoms, 24 k-points): 7 s on 4 vCPUs (Intel Xeon).", "r²SCAN+rVV10 relaxation, 7 runs (11 atoms): from 7 s (24 k-points, 2 steps) to 26 s (32 k-points, 16 steps) on 16 vCPUs (Intel Xeon), summing to 98 s.", "r²SCAN+rVV10 single point with band energies, 3 runs (11 atoms, 36 k-points): from 7 s (bands at 45 k-points) to 19 s (bands at 150 k-points) on 16 vCPUs (Intel Xeon), summing to 35 s.", "r²SCAN+rVV10+SOC single point with band energies (11 atoms, 24 k-points, bands at 16 k-points): 12 s on 16 vCPUs (Intel Xeon).", "Together these used 49 vCPU-minutes."]}}